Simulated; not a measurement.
{"formula": "BaSnGe", "space_group": "P3m1", "property": "refractive index and optical absorption", "method": {"name": "r²SCAN by independent particles, moved to HSE06's gap, without excitons, local fields, phonons or spin–orbit coupling", "program": "dft"}, "notes": ["Coordinates of k are in the reciprocal axes of the conventional cell."], "caution": "Some of these results are doubtful; see the notes after them.", "structure": {"cell": {"a": 4.467, "c": 5.551}, "sites": [["Ba", "1a", 0, 0, 0], ["Sn", "1b", "1/3", "2/3", 0.4406], ["Ge", "1c", "2/3", "1/3", 0.6339]], "relaxed_in": "r²SCAN", "starting_structure": "a calculated one from the Alexandria database"}, "values": {"refractive_index_at_589_nm": null, "onset_of_direct_absorption_at_1_per_μm_eV": null}, "ground_state": {"method": "r²SCAN", "program": "dft", "energy_above_hull_meV_per_atom": 11, "magnetic_order": "none"}, "notes_on_the_results": {"notes": ["The unshifted direct gap is under 0.15 eV. The dipoles grow as one over that gap, and a shift doesn't shrink them, so the absorption near the edge can be far too high. So none of the figures in these notes is given as a value.", "Optical spectrum by independent particles, in the DFT code with r²SCAN, without excitons, local fields, phonons or spin–orbit coupling. The least direct gap is 0.13 eV, as in HSE06. The band gap in HSE06 is 0.07 eV, and without phonons nothing is absorbed between the two.", "The transition across r²SCAN's least direct gap, at a point near k = (0.1, 0, 0.37), is allowed: its Kane energy 2|p|²/m is 2.39 eV, as a mean over polarisations (2.7 across c and 1.9 along c).", "Averaged over polarisations, absorption reaches 1 per μm (10⁴ cm⁻¹) at 0.15 eV, which is 0.08 eV above the band gap of 0.07 eV, and 10 per μm at 0.91 eV. At 589 nm (2.10 eV) it is 49 per μm.", "Up to 7 eV, the mean ε₂ has peaks of 23 at 0.3 eV, 19 at 1.9 eV and 21 at 2.6 eV.", "With the ions held, the mean permittivity is 42.31 in the static limit, for a long-wave index of 6.50 and a birefringence of 2.138. At 589 nm the mean refractive index is 4.00 (4.23 across c and 3.51 along c), with a birefringence of 0.714. That photon's energy lies above the direct gap, so the index there is the real part of a complex one, and can change fast with the wavelength. The mean index doesn't rise from 656 nm to 486, where it is 4.24 and 4.23, so it has no Abbe number.", "Sunlight (AM1.5G) offers 69.0 mA/cm² above the band gap of 0.07 eV, of which a film 500 nm thick on a mirror, with no reflection at its front, absorbs 69.0 by direct transitions. With only the radiative loss of a perfect absorber with that gap, the film's efficiency would be 0.1%.", "The remaining notes are on the crystal's structure and ground state.", "In r²SCAN, a gap as narrow as this crystal's is often half the real one, or less."], "on_the_method": {"known_error": "Our tests don't cover a spectrum that fails its checks."}}, "run_times": {"this_property": ["HSE06 single point with band energies, 8 runs (3 atoms, 144 k-points): from 10 s (bands at 11 k-points) to 19 s (bands at 10 k-points) on 16 vCPUs, summing to 1.9 min.", "r²SCAN single point with independent-particle optics, 2 runs (3 atoms, 448 k-points): 12 s (1 k-point for the optics, 10 empty bands) and 13 min (23 empty bands) on 4 vCPUs (AMD EPYC).", "Together these used 83 vCPU-minutes."]}}